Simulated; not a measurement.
{"formula": "KSb", "space_group": "P2_1/c", "property": "effective masses", "method": {"name": "r²SCAN+rVV10 without spin–orbit coupling or phonons, as the bare bands' conductivity masses, averaged over each edge's carriers at 300 K", "program": "The DFT code and BoltzTraP2 26.3.1", "known_error": "In our tests against HSE06 with spin–orbit coupling, r²SCAN's mean masses were 8% off for the electrons of 12 semiconductors and 13% off for the holes of nine, which were mostly too light."}, "notes": ["A carrier's mass is the harmonic mean over directions.", "The distance to the next band is the least at one k-point, among the states within 0.1 eV of the edge.", "Spin–orbit coupling on its heavy atoms can change the masses markedly.", "Coordinates of k are in the reciprocal axes of the conventional cell.", "The remaining notes are on the crystal's structure and ground state.", "Without spin–orbit coupling, a narrow gap in r²SCAN+rVV10 of a compound of Sb, Te, Hg or Tl can be too wide as well as too narrow."], "caution": "The crystal's structure or ground state is in some doubt; see the notes after the results.", "structure": {"cell": {"a": 7.149, "b": 6.932, "c": 13.352, "beta": 115.02}, "sites": [["K", "4e", 0.2205, 0.0992, 0.3313], ["K", "4e", 0.2403, 0.6675, 0.5325], ["Sb", "4e", 0.3175, 0.1677, 0.6217], ["Sb", "4e", 0.3207, 0.5995, 0.2869]], "relaxed_in": "r²SCAN+rVV10", "starting_structure": "a measured one from the Crystallography Open Database"}, "values": {"electron_mass_mₑ": 0.51, "electron_masses_by_direction_mₑ": {"along b": 0.39, "at 5° from the normal to the bc plane": 0.51, "at 5° from c": 0.71}, "electron_density_of_states_mass_mₑ": 0.77, "effective_density_of_conduction_states_at_300_K_per_cm3": 1.7e+19, "conduction_bottom_at": "near k = (0.25, 0, −0.06)", "distance_to_the_next_conduction_band_eV": 0.36, "hole_mass_mₑ": 2.1, "hole_masses_by_direction_mₑ": {"along b": 0.98, "at 16° from [10−1]": 3.1, "at 21° from [101]": 8.2}, "hole_density_of_states_mass_mₑ": 3.4, "effective_density_of_valence_states_at_300_K_per_cm3": 1.5e+20, "valence_top_at": "near k = (0.12, 0, 0.25)", "distance_to_the_next_valence_band_eV": 0.0}, "ground_state": {"method": "r²SCAN+rVV10", "program": "dft", "energy_above_hull_meV_per_atom": 0, "magnetic_order": "none"}, "notes_on_the_results": {"notes": ["The remaining notes are on the crystal's structure and ground state.", "Learned potentials relaxed some other structures of this formula and put them higher, and DFT didn't calculate them, so one may still be lower."]}, "run_times": {"this_property": ["r²SCAN+rVV10 single point with band energies, 7 runs (16 atoms, 48 k-points): from 8 s (bands at 2 k-points) to 58 s (bands at 209 k-points) on 16 vCPUs (AMD EPYC), summing to 4.0 min.", "BoltzTraP2, band interpolation and Boltzmann transport (16 atoms, 8 bands, 608 irreducible k-points): 19 s on 4 vCPUs (AMD EPYC).", "Together these used 66 vCPU-minutes."]}}